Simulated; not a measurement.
{"formula": "AmMoO4Br", "space_group": "P-1", "property": "magnetic ground state among collinear orders", "method": {"name": "r²SCAN", "program": "dft", "known_error": "On compounds of Ce, Yb and the actinides in our tests, it told rightly whether a magnet has a net moment or is an antiferromagnet in 29 of 41, and gave moments to 30 of 43 that have no magnetic order."}, "notes": ["The moments are spins alone, and a site's is that within a sphere whose radius is about 0.4 of its atom's shortest bond.", "A label such as Am1 counts that element's sites, in the structure's order.", "The values with spin–orbit coupling rest on a further run, with no atom moved and the spins started along c. All the others leave it out.", "Nearly all the compounds of Am from which the hull is built are copies of like elements' compounds, so a missing competing phase is likelier than usual.", "A partly filled 5f shell has several states in r²SCAN, and a calculation can end in one that is up to 0.1 eV per atom above the lowest, with another gap and another ranking of the magnetic orders. In our tests against measurement, r²SCAN bound trivalent americium too weakly, by about 0.8 eV for each Am atom, and tetravalent by 0.4. So it can make americium divalent where it really isn't.", "The moments on americium are the spins alone, without the orbital moment. In trivalent americium, the usual kind, the orbital moment cancels the spin, so americium may really have no moment.", "r²SCAN puts the filled 5f levels of americium too high and the empty ones too low, so the real gap may be much wider than r²SCAN's, as it was by 1.5 to 2 eV in our tests of three dioxides.", "With spin–orbit coupling a gap in r²SCAN is usually too narrow, so it needn't be nearer the real one than the gap without."], "caution": "Some of these results are doubtful; see the notes after them.", "structure": {"cell": {"a": 6.976, "b": 7.378, "c": 11.153, "alpha": 105.7, "beta": 106.88, "gamma": 93.12}, "sites": [["Am", "2i", 0.1131, 0.3474, 0.2308], ["Am", "2i", 0.1552, 0.1285, 0.729], ["Mo", "2i", 0.2266, 0.8117, 0.1347], ["Mo", "2i", 0.275, 0.5992, 0.6285], ["O", "2i", 0.1037, 0.0155, 0.1759], ["O", "2i", 0.1167, 0.6544, 0.203], ["O", "2i", 0.1583, 0.7966, 0.6988], ["O", "2i", 0.1681, 0.725, 0.9643], ["O", "2i", 0.1755, 0.5172, 0.4564], ["O", "2i", 0.2163, 0.4263, 0.7004], ["O", "2i", 0.4631, 0.3429, 0.3288], ["O", "2i", 0.4894, 0.8635, 0.2078], ["Br", "2i", 0.242, 0.0323, 0.4786], ["Br", "2i", 0.3145, 0.293, 0.0219]], "relaxed_in": "r²SCAN", "starting_structure": "a guess, made by putting other elements into another crystal's structure, with its cell estimated from like compounds, by learned potentials and a fit to DFT's volumes"}, "values": {"magnetic_order": "antiferromagnetic", "kind_of_order_is_decided_in_this_method": true, "net_moment_μB_per_formula_unit": 0.0, "site_moments_μB": {"Am1": [5.43, -5.43], "Am2": [5.44, -5.44], "Br1": [0.03, -0.03]}, "with_spin_orbit": {"sizes_of_spin_moments_μB": {"Am": 5.24}}, "without_it_on_the_same_k_points": {"sizes_of_spin_moments_μB": {"Am": 5.43}}, "list_of_orders": [{"order": "the ground state's order (spins opposed in all of the Am1–Am2 pairs at 4.08 Å, all at 4.36 Å, none of the Am2–Am2 pairs at 4.72 Å, none of the Am1–Am2 pairs at 5.49 Å and none at 6.07 Å)", "energy_meV_per_magnetic_atom": -1.5}, {"order": "spins opposed in all of the Am1–Am2 pairs at 4.08 Å, all at 4.36 Å, all of the Am2–Am2 pairs at 4.72 Å, none of the Am1–Am2 pairs at 5.49 Å and none at 6.07 Å", "energy_meV_per_magnetic_atom": -1.4}, {"order": "spins opposed in all of the Am1–Am2 pairs at 4.08 Å, all at 4.36 Å, none of the Am2–Am2 pairs at 4.72 Å, all of the Am1–Am2 pairs at 5.49 Å and none at 6.07 Å", "energy_meV_per_magnetic_atom": -1.1}, {"order": "parallel spins", "energy_meV_per_magnetic_atom": 0}]}, "ground_state": {"method": "r²SCAN", "program": "dft", "energy_above_hull_meV_per_atom": 0}, "notes_on_the_results": {"notes": ["By their coarse meshes of k-points, the list's energies can be several meV off.", "Spins are opposed in all of the Am1–Am2 pairs at 4.08 Å and in all at 4.36 Å.", "This is the lowest state found from 34 collinear starts. The list's distances and energies, per Am, are from rougher runs with fewer k-points, on the structure relaxed from parallel spins. With the full k-points, and relaxed only where that promised a gain, this state lies 1.5 meV per Am below parallel spins. Relaxing this order promised next to no gain, so its structure is the one to which the parallel start relaxed. The list leaves out further states, from −1.0 up.", "The ground state's band edges weren't searched for again with spin–orbit coupling, so its gap with that may be too wide."]}}